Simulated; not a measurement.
{"formula": "La2CuMnO6", "space_group": "C2/m", "property": "relaxed structure and formation energy", "method": {"name": "r²SCAN+U (U = 3 eV on Cu and 1.7 eV on Mn)", "program": "dft", "known_error": "On oxides, oxysalts and halides of mono- and divalent Cu in our tests, each left out of the fit of its elements' energies, it missed measured formation enthalpies by 0.02 eV per atom on average. Its competing phases and elements may have used one too. Put on one zero, their energies agreed within 0.13 meV per atom in nine of ten, but about one magnetic run in fifty ended in another state."}, "notes": ["A learned potential took the relaxation's first steps, and DFT finished it. No distortion of lower symmetry was looked for, except any that an order of spins or orbitals brings, so the crystal may be unstable against one.", "The hull is built from a list of measured and predicted phases of these elements, in the same method. Most of those were relaxed by a learned potential and then loosely by DFT, which in a few left the potential's cell as it was.", "The energies of the metals with a U, and of O₂, F₂ and Cl₂, each have a shift that is fitted to measured formation enthalpies.", "A label such as O1 counts that element's sites, in the structure's order.", "The formation energy is relative to double hcp La, Cu's fitted energy, Mn's fitted energy and O₂'s fitted energy.", "Its gap is called direct or indirect in the zone of the magnetic cell, which is twice as large as the crystal's primitive cell and folds its bands.", "In our tests on ten oxides and oxychlorides of divalent Cu, the gap in r²SCAN with a U missed measured ones by 0.4 eV on average, and was from 1.0 too narrow to 0.4 too wide.", "r²SCAN+U can choose the wrong magnetic order, or give one to a crystal that really has none.", "Where Cu is beyond divalent, the gap and the moments can be false: r²SCAN with a U gave both to LaCuO₃, whose films are paramagnetic metals (Wang et al., arXiv:2504.07369, 2025).", "With a U, an order of the d orbitals can distort a crystal far more than it really does."], "caution": "Some of these results are doubtful; see the notes after them.", "structure": {"cell": {"a": 9.734, "b": 5.372, "c": 5.44, "beta": 123.82}, "sites": [["La", "4i", 0.251, 0, 0.76], ["Cu", "2a", 0, 0, 0], ["Mn", "2d", 0, 0.5, 0.5], ["O", "4i", 0.2715, 0, 0.3453], ["O", "8j", 0.0423, 0.253, 0.7875]], "relaxed_in": "r²SCAN+U (U = 3 eV on Cu and 1.7 eV on Mn)", "before_relaxation": {"source": "a calculated one from the Alexandria database", "space_group": "R-3", "cell": {"a": 5.598, "c": 13.307}, "sites": [["La", "6c", 0, 0, 0.2503], ["Cu", "3a", 0, 0, 0], ["Mn", "3b", 0, 0, 0.5], ["O", "18f", 0.0124, 0.4373, 0.2489]]}}, "values": {"formation_energy_eV_per_atom": -2.71, "energy_above_hull_meV_per_atom": 0, "band_gap_eV": 1.25, "gap_is_direct": false, "least_direct_gap_eV": 1.53, "density_g_per_cm3": 6.92, "volume_Å3_per_atom": 11.82, "magnetic_order": "antiferromagnetic", "kind_of_order_is_decided_in_this_method": true, "net_moment_μB_per_formula_unit": 0.0, "dimensions_of_bonding": 3, "is_polar": false, "nearest_neighbours_Å": {"Mn–O": 1.89, "Cu–O": 1.97, "La–O": 2.37}, "neighbours": {"La": "12 O (7 at 2.37 to 2.73 and 5 at 3.06 to 3.08 Å) [distorted LaO₁₂ cuboctahedron]", "Cu": "6 O (4 at 1.97 and 2 at 2.23 Å) [CuO₆ octahedron, uneven bonds]", "Mn": "6 O (2 at 1.89 and 4 at 1.91 Å) [MnO₆ octahedron]", "O1": "1 Mn at 1.89 Å, 1 Cu at 2.23 Å and 3 La (1 at 2.37 and 2 at 2.73 Å)", "O2": "1 Mn at 1.91 Å, 1 Cu at 1.97 Å (Mn–O–Cu 160°) and 4 La (2 at 2.52, 1 at 3.06 and 1 at 3.07 Å)"}, "shortest_distances_of_other_pairs_Å": {"La–Mn": 3.35, "La–Cu": 3.35, "La–La": 3.75, "Cu–Mn": 3.82}, "lowest_mixture_of_other_formulas": [{"formula": "La4Mn3O12", "space_group": "C2/m", "share_of_atoms": 0.633, "formation_energy_eV_per_atom": -2.978, "structure_is_from": "our own calculations"}, {"formula": "La2CuO4", "space_group": "I4/mmm", "share_of_atoms": 0.233, "formation_energy_eV_per_atom": -2.946, "structure_is_from": "the Materials Project"}, {"formula": "CuO", "space_group": "C2/c", "share_of_atoms": 0.133, "formation_energy_eV_per_atom": -0.813, "structure_is_from": "the Materials Project"}], "energy_above_that_mixture_meV_per_atom": -28}, "notes_on_the_results": {"notes": ["The crystal's relaxation began in space group R-3 with 10 atoms in the primitive cell, and didn't keep that symmetry.", "Another structure of this formula, one from our own calculations in space group P2_1/c, lies 2 meV per atom above the crystal, which counts as a tie, and has nearly the same volume.", "Occupations of the d shells' natural orbitals, out of 1 for each spin, with U = 3 eV on Cu and 1.7 eV on Mn: Cu, majority 1.00 × 3, 0.98 × 2 and minority 1.00 × 3, 0.98, 0.33; Mn, majority 0.99 × 3, 0.52, 0.50 and minority 0.32, 0.29, 0.13 × 3.", "The electrons with a U may settle in several states, and this is the lowest that a search found in this cell. The orbitals with a U have less symmetry than the starting structure, and the atoms were free to follow."]}, "run_times": {"relaxation_and_ground_state": ["The learned potential PET-OMat, first guess at the structure, which DFT may not use (10 atoms): 6 s on 4 vCPUs (Intel Xeon).", "r²SCAN+U single point (10 atoms, 80 k-points, spin-polarised): 18 s on 4 vCPUs (AMD EPYC).", "r²SCAN+U search for the lowest filling of the orbitals, 3 runs (spin-polarised, light settings): from 15 s (20 atoms, 12 k-points) to 99 s (10 atoms, 3×3×3 k-mesh) on 4 vCPUs (AMD EPYC), summing to 2.3 min.", "r²SCAN+U single point, 14 runs: from 14 s (10 atoms, 80 k-points, light settings) to 25 s (10 atoms, 100 k-points, spin-polarised) on 4 vCPUs (AMD EPYC), summing to 4.6 min.", "r²SCAN+U single point, 7 runs (20 atoms, spin-polarised, light settings): from 10 s to 18 s (both of those: 40 k-points) on 16 vCPUs (AMD EPYC), summing to 92 s.", "r²SCAN+U relaxation, 7 runs (spin-polarised): from 24 s (10 atoms, 392 k-points, 2 steps) to 53 s (20 atoms, 196 k-points, 5 steps) on 16 vCPUs (AMD EPYC), summing to 4.6 min.", "r²SCAN+U single point with band energies, 3 runs (20 atoms, 196 k-points, spin-polarised): from 24 s (bands at 15 k-points) to 44 s (bands at 143 k-points) on 16 vCPUs (AMD EPYC), summing to 1.8 min.", "Together these used 2.6 vCPU-hours."]}}